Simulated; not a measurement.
{"formula": "Cu2MgO4", "space_group": "R3m", "property": "band gap", "method": {"name": "HSE06, without phonons or spin–orbit coupling", "program": "dft", "known_error": "In our tests on nine magnetic oxides of copper, HSE06's gap was always wider than the measured one, by 1.4 eV on average."}, "notes": ["Whether the gap is direct is judged in the zone of the magnetic cell, which is twice as large as the crystal's primitive cell and folds its bands.", "HSE06 can hold up moments and open a false gap in a compound of more than divalent copper that is really a metal.", "The remaining notes are on the crystal's structure and ground state.", "Without a U, r²SCAN can turn an insulating oxide or halide with moments into a metal.", "r²SCAN can give a metal moments that are too large, or that the real one lacks, and can choose the wrong order."], "caution": "The crystal's structure or ground state is in some doubt; see the notes after the results.", "values": {"band_gap_eV": 0.89, "gap_type": "indirect", "least_direct_gap_eV": 1.05}, "structure": {"cell": {"a": 5.854, "c": 14.271}, "sites": [["Cu", "3a", 0, 0, 0], ["Cu", "9b", 0.165, 0.835, 0.4535], ["Mg", "3a", 0, 0, 0.2377], ["Mg", "3a", 0, 0, 0.6191], ["O", "3a", 0, 0, 0.3781], ["O", "3a", 0, 0, 0.864], ["O", "9b", 0.1559, 0.8441, 0.7108], ["O", "9b", 0.181, 0.819, 0.1957]], "relaxed_in": "r²SCAN", "starting_structure": "a calculated one from the Materials Project"}, "ground_state": {"method": "r²SCAN", "program": "dft", "energy_above_hull_meV_per_atom": 74, "band_gap_eV": 0.0, "magnetic_order": "antiferromagnetic"}, "notes_on_the_results": {"notes": ["The structure was relaxed as a metal's, since r²SCAN leaves it no gap.", "The remaining notes are on the crystal's structure and ground state.", "Another structure of this formula, one from the Materials Project in space group I4_1/a, lies 62 meV per atom below the crystal.", "In its magnetic order, a distortion strains the crystal by up to 1.5% and shifts atoms by up to 0.05 Å, which is averaged out in the structure that is given."]}, "run_times": {"this_property": ["HSE06 single point with band energies, 2 runs (28 atoms, 60 k-points, bands at 10 k-points, spin-polarised): 3.8 to 4.0 min each on 16 vCPUs (AMD EPYC).", "PBEsol+U single point, 8 runs (28 atoms, 8 k-points, spin-polarised): 11 to 23 s each on 4 vCPUs (AMD EPYC), summing to 1.9 min.", "PBEsol+U search for the lowest filling of the orbitals (28 atoms, 8 k-points, spin-polarised, light settings): 21 s on 4 vCPUs (AMD EPYC).", "Together these used 2.2 vCPU-hours."]}}